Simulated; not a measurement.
{"property": "capture of carriers at a defect's level", "host": "α-quartz SiO₂", "formula": "SiO2", "space_group": "P3_221", "defect": "Ir on a site of Si", "symbol": "Ir_Si", "level": "(-3/-4)", "series": ["Capture at the levels of Ir_Si in α-quartz SiO₂", "Capture at the (-3/-4) level of Ir_Si in α-quartz SiO₂, alone and with a neighbouring defect", "Capture at the (-3/-4) level of defects on a site of Si in α-quartz SiO₂", "Capture at the (-3/-4) level of Ir on a cation's site, in several hosts"], "method": "Every value is calculated by DFT, and not measured, in our plane-wave PAW DFT code. Each is under its method's name: the screened hybrid HSE06; DD-r²SCAN, which is r²SCAN with a share of 1/ε∞ = 0.417 of unscreened exact exchange; the middle-range hybrid HISS; or plain r²SCAN, whose gap is too narrow. The cell has 144 sites, on r²SCAN's lattice, with one mean-value k-point and smooth cutoffs centred on 510 eV (HSE06 and HISS) and 570 eV (DD-r²SCAN and r²SCAN). Each charge's start came from a search of many sites, shapes and spins in r²SCAN and HSE06. HSE06 relaxed those starts. To find two states that a downhill path joins, one charge's structure is then given the other charge and relaxed. Each method relaxed both states at those spins, and followed each along the line through the minima, with closed shells kept unpolarised. Lower electronic states were searched for at both minima's structures, and not at the other points. The points take a looser SCF tolerance than the default, which moved a test's energy by under 0.2 meV. Where the carrier leaves its orbital on the defect, the difference of the two curves is extended as a straight line. Levels have Kumagai and Oba's correction (Phys. Rev. B 89, 195205), and count from that method's own band edges. The ions beyond the cell are added, as a second vibration that a point charge displaces, to the relaxation energies, Huang–Rhys factors, light, barriers and cross-sections. Cross-sections follow Alkauskas, Yan and Van de Walle (Phys. Rev. B 90, 075202), on each method's anharmonic curves. All take HSE06's electron–phonon coupling with the bands within 26 meV of the edge, uncorrected for the cell's charge, and a point charge's Sommerfeld factor at HSE06's harmonic mean mass. That analysis is by our own code. There is no spin–orbit coupling, dispersion term, vibrational entropy or narrowing of the gap by vibrations.", "lab_check": {"result": "This kind missed most of the marks that were set before it was compared with measurements. Only its levels passed. The figures are HSE06's, mostly for Si, Ge and GaN, and no gate oxide or silicon nitride was checked.", "levels": "Passed in HSE06 and DD-r²SCAN, and missed in the other two. 55 of 57 were found, and missed by 0.13 eV on average (10% of the gap), and by up to 0.67. DD-r²SCAN's missed by 0.13, HISS's by 0.18 and r²SCAN's by 0.28. Differences within a host missed by 0.14 eV, which is 90% of their mean size, though those over 0.2 eV had the right sign in 93% of pairs. The only three in oxides (Ga₂O₃ and ZnO) were all about 0.4 eV too shallow (34 to 71% of their depth). HSE06's gaps of GaN and AlN are 8% too narrow, and the other hybrids' 5 to 16% too wide. Oxides' gaps may be further off.", "relaxation_energies": "Missed. 20 were too large by 0.17 eV on average (53% of the measured mean), as an offset and not a factor, and the other hybrids' were larger still. In GaN about 0.07 eV of that comes from how the measured ones are defined. Changes within a host were good to 28%, and those over 0.1 eV had the right sign in 96% of pairs. Ten phonon energies were 37% too low, largely as they leave out the ions beyond the cell.", "light": "Missed. All 16 energies were too low, by 0.45 eV on average (17%; DD-r²SCAN's missed by 12% and HISS's by 11%) and by up to 1.3 in ZnO, though changes over 0.2 eV within a host all had the right sign. Ten widths in GaN were within 11% on average, but their order was unreliable.", "cross_sections": "Missed badly. 30 of 44 got a value. The 16 that release under three times their relaxation energy were off by a median factor of 10, and by up to 10⁵. The other 14 were off by a median factor of about 6,000, and by up to 10¹⁰ or more, nearly all too low, as were all 7 at attractive centres.", "barriers": "Missed. The cross-sections' own had a value for only 11, which missed by 0.02 eV on average, or as much as their size. Of the 16 classical barriers on the curves, 8 were under 0.1 eV, and the rest were 0.12 to 2.3 eV. So a high barrier or a small cross-section here doesn't show that the real capture is slow."}, "known_error": "A random sample, of 69 levels of 25 defects, was repeated in HSE06 in a cell about twice as large, at one k-point. In gaps over 2 eV the levels moved by 0.3% of the gap on average, the relaxation energies by 1.5% of their mean and the barriers by 5% of theirs. In narrower gaps those were 1.3%, 7% and 27%, the last mostly in a few cases. Cross-sections typically moved under twofold, but at worst by over 10⁵ (in Ge). By the later, fuller set of those repeats, about one in nine distances between the minima, and one in seven Huang–Rhys factors, moved by 10% or more. Searching 26 crossings in all coordinates changed their barriers by about 20% of their mean, and lowered 5 by over 0.1 eV. In a small cell, VASP's HSE06 repeated 172 sums of the two relaxation energies to 0.3% of their mean in the wider gaps, and to 0.5% in the narrower. In one more it ended in another electronic state, and was 55% higher. A barrier that rests on an extended curve is rough. Searching 47 defects again, with three times the random moves, found a state that was over 0.1 eV lower at 5 of their 154 stable charges (3%), all in oxides.", "definitions": "Q is the mass-weighted distance along the straight line from the higher charge's minimum (x = 0) to the lower's (x = 1). A charge's relaxation energy is its energy at the other's structure above its own minimum. Its phonon energy is from the cell's curvature along Q about that minimum, and its Huang–Rhys factor counts the phonons in its relaxation. A barrier on the curves is the least classical energy at which the two states meet, with the carrier at its band's edge. Tunnelling or a crossing off the line can make a real activation energy far lower, and a repulsive centre's field adds to it. Marcus's is (released − λ)²/4λ, for the mean relaxation energy λ, where the two are within twofold. A capture is inverted if it releases more than the final charge's relaxation energy. Light's energies are vertical ones, between the level and that band's edge. They're given where they lie in the gap and both charges keep the carrier on the defect, and don't show that it glows. A width is at half height, for a Gaussian. It takes one vibration along the line for all those in the cell, and so is narrower than they would give wherever soft and stiff ones both take part. A cross-section is for direct capture by many phonons alone, into one final structure, and is the coefficient over √(3kT/m), with the density-of-states mass. It leaves out capture through excited or hydrogen-like states, other vibrations, Auger capture and light, so a real one can be far larger. The carrier is taken to be in its band, though many oxides trap holes by themselves. A host's atom between the sites, with an empty site beside it, has sometimes just swung aside by about 1 Å, with its bonds whole. A small v is a vacancy.", "notes_with_values_in_HSE06_unless_they_name_another_method": ["Some of these results are doubtful; see the notes after them."], "band_gap_eV": {"HSE06": 7.82, "DD-r²SCAN": 10.58, "HISS": 8.97, "r²SCAN": 6.61}, "level_above_valence_band_eV": {"HSE06": 7.45, "DD-r²SCAN": 9.28, "HISS": 8.29, "r²SCAN": 6.55}, "distance_between_the_minima_u½Å": {"HSE06": 2.41, "DD-r²SCAN": 2.59, "HISS": 2.51, "r²SCAN": 2.34}, "longest_move_of_an_atom_Å": {"HSE06": 0.17, "DD-r²SCAN": 0.2, "HISS": 0.19, "r²SCAN": 0.17}, "part_of_each_relaxation_energy_from_ions_beyond_the_cell_eV": 0.33, "states": [{"charge": -3, "net_spin_μB": 2, "structure_in_HSE06": "One O lies between the sites, with 2 Si at 1.76 to 1.93 Å, 1 Ir at 2.04 Å and 1 O at 2.23 Å. One Ir lies 0.88 Å from a 2-fold site of O, with 4 O at 2.00 to 2.17 Å and 1 Si at 2.26 Å. A 4-fold site of Si is empty, 2.93 Å from the O and 1.08 Å from the Ir. Those two atoms are 2.04 Å apart.", "relaxation_energy_eV": {"HSE06": 1.0, "DD-r²SCAN": 1.06, "HISS": 1.04, "r²SCAN": 0.97}, "phonon_energy_meV": {"HSE06": 31, "DD-r²SCAN": 31, "HISS": 31, "r²SCAN": 32}, "Huang_Rhys_factor": {"HSE06": 24.0, "DD-r²SCAN": 26.0, "HISS": 25.0, "r²SCAN": 23.0}}, {"charge": -4, "net_spin_μB": 1, "structure_in_HSE06": "One O lies between the sites, with 2 Si at 1.73 to 1.81 Å, 1 Ir at 2.11 Å and 1 O at 2.22 Å. One Ir lies 0.85 Å from a 2-fold site of O, with 4 O at 2.08 to 2.36 Å and 1 Si at 2.20 Å. A 4-fold site of Si is empty, 3.01 Å from the O and 1.15 Å from the Ir. Those two atoms are 2.11 Å apart.", "relaxation_energy_eV": {"HSE06": 1.03, "DD-r²SCAN": 1.09, "HISS": 1.07, "r²SCAN": 1.02}, "phonon_energy_meV": {"HSE06": 32, "DD-r²SCAN": 30, "HISS": 31, "r²SCAN": 33}, "Huang_Rhys_factor": {"HSE06": 25.0, "DD-r²SCAN": 28.0, "HISS": 27.0, "r²SCAN": 24.0}}], "electron_capture": {"reaction": "Ir_Si(-3) + e⁻ → Ir_Si(-4)", "centre": "repulsive", "energy_released_eV": {"HSE06": 0.37, "DD-r²SCAN": 1.3, "HISS": 0.69, "r²SCAN": 0.05}, "barrier_on_the_curves_eV": {"DD-r²SCAN": 0.01, "HISS": 0.03}, "Marcus's_barrier_eV": {"HSE06": 0.1, "DD-r²SCAN": 0.01, "HISS": 0.03, "r²SCAN": 0.22}, "emitted_light_eV": {"DD-r²SCAN": 0.21}, "absorbed_light_that_frees_the_carrier_eV": {"HSE06": 1.37, "DD-r²SCAN": 2.36, "HISS": 1.73, "r²SCAN": 1.02}, "doubts_on_the_cross_section": "A point charge overstates the repulsion of so heavy or weakly screened a carrier.", "direct_multiphonon_cross_section_at_300_K_cm²": {"HSE06": "under 1e-24", "DD-r²SCAN": "under 1e-24", "HISS": "under 1e-24", "r²SCAN": "under 1e-24"}, "in_HSE06": {"coupling_eV_per_u½Å": 0.016, "coupling_taken_at": "Ir_Si(-4)", "Sommerfeld_factor_at_300_K": 1.3e-11}}, "hole_capture": {"reaction": "Ir_Si(-4) + h⁺ → Ir_Si(-3)", "centre": "attractive", "energy_released_eV": {"HSE06": 7.45, "DD-r²SCAN": 9.28, "HISS": 8.29, "r²SCAN": 6.55}, "barrier_on_the_curves_eV": {"HSE06": "over 2.5", "DD-r²SCAN": "over 2.5", "HISS": "over 2.5", "r²SCAN": "over 2.5"}, "Marcus's_barrier_eV": {"HSE06": "over 2.5", "DD-r²SCAN": "over 2.5", "HISS": "over 2.5", "r²SCAN": "over 2.5"}, "emitted_light_eV": {"HSE06": 6.45, "DD-r²SCAN": 8.22, "HISS": 7.24, "r²SCAN": 5.59}, "its_width_at_0_K_eV": {"HSE06": 0.58, "DD-r²SCAN": 0.59, "HISS": 0.59, "r²SCAN": 0.58}, "absorbed_light_that_frees_the_carrier_eV": {"DD-r²SCAN": 10.37}, "no_cross_section": "No usable electron–phonon coupling was obtained."}, "agreement_between_methods": {"the_level_lies": {"in the gap's upper half": "HSE06, DD-r²SCAN, HISS and r²SCAN"}, "the_lower_barrier_on_the_curves_is": {"the electron's": "HSE06, DD-r²SCAN, HISS and r²SCAN"}, "the_electron's_capture_is": {"not inverted": "HSE06, HISS and r²SCAN", "inverted": "DD-r²SCAN"}, "the_hole's_capture_is": {"inverted": "HSE06, DD-r²SCAN, HISS and r²SCAN"}, "range_of_λ_among_the_hybrids_as_percent_of_its_mean": 6}, "atoms_in_HSE06": {"orbital_that_takes_the_carrier": "By Löwdin's projections at x = 0.5 and one k-point, which can make like atoms differ, it has 84% on Ir1 (mostly d) and 6% on O3 (mostly p), and 0% on the half of the atoms that is furthest from the defect.", "bonds_and_near_distances_that_change_most_Å_from_-3_to_-4": ["O2–Ir1 2.171 → 2.359", "Si2–O1 1.930 → 1.812", "O3–Ir1 2.005 → 2.083", "O1–Ir1 2.041 → 2.113", "Si2–Si1 2.645 → 2.586", "Si3–Ir1 2.261 → 2.204"], "columns": "atom | place at x = 0, in Å from the defect's middle | move to x = 1, in Å | moments at x = 0 and 1, in μB | Bader charges likewise", "nearest_atoms": ["Ir1 | 0.30 0.06 -0.37 | -0.05 -0.01 -0.07 | 1.57 0.83 | 0.63 0.19", "O1 | -1.55 -0.41 0.34 | -0.08 0.00 0.07 | 0.05 0.00 | -1.46 -1.53", "O2 | 1.78 -0.36 1.16 | 0.09 0.11 0.09 | 0.17 0.08 | -1.49 -1.55", "O3 | 1.82 0.88 -1.38 | 0.15 -0.04 0.08 | 0.09 0.00 | -1.45 -1.51", "Si1 | -3.15 0.30 0.12 | -0.04 -0.01 0.03 | 0.01 0.00 | 3.33 3.33", "Si2 | -2.20 -1.51 1.79 | 0.00 0.04 -0.03 | 0.01 0.00 | 3.33 3.33", "O4 | 0.07 1.95 0.50 | -0.04 0.01 -0.06 | 0.01 0.01 | -1.54 -1.55", "Si3 | 0.27 -1.78 -1.69 | -0.02 0.03 -0.01 | 0.00 0.01 | 2.93 2.81"]}, "curves_in_HSE06": {"columns": "x | Q in u½Å | the cell's energy in eV above its own minimum, of Ir_Si(-3) | of Ir_Si(-4). Brackets mark a point that the curve leaves out, as one charge's electrons are changing their state there or before it, and a dash one that wasn't obtained.", "points": ["-1.88 | -4.52 | 2.607 | (5.339)", "-1.39 | -3.35 | 1.408 | (4.028)", "-0.92 | -2.22 | 0.607 | 2.620", "-0.45 | -1.10 | 0.145 | 1.492", "0.00 | 0.00 | 0.000 | 0.701", "0.25 | 0.60 | 0.043 | 0.393", "0.50 | 1.20 | 0.169 | 0.174", "0.75 | 1.81 | 0.376 | 0.043", "1.00 | 2.41 | 0.663 | 0.000", "1.45 | 3.49 | 1.371 | 0.139", "1.93 | 4.66 | 2.408 | 0.599", "2.43 | 5.85 | 3.751 | 1.401", "2.95 | 7.10 | 5.465 | 2.604"]}, "host_crystal": {"primitive_cell_Å": ["4.9192 0.0000 0.0000", "-2.4596 4.2602 0.0000", "0.0000 0.0000 5.4160"], "supercell_matrix": [[-2, 1, 0], [-2, -3, 0], [2, 1, 2]], "nearest_image_Å": 13, "means_over_directions_in_r²SCAN": {"optical_permittivity": 2.4, "static_permittivity": 4.5, "mean_longitudinal_optical_phonon_meV": 124}, "masses_of_one_band_and_valley_in_HSE06": {"electron": {"density_of_states": 0.49, "harmonic_mean": 0.49}, "hole": {"density_of_states": 4.2, "harmonic_mean": 3.0}}}, "notes_on_the_results": {"notes_with_values_in_HSE06_unless_they_name_another_method": ["In the search for starts Ir_Si(-3) had another spin within 0.1 eV, so its spin is undecided.", "In HSE06, DD-r²SCAN, HISS and r²SCAN the charge correction of Ir_Si(-3) is large or fits poorly, so the level is less sure.", "In HSE06, DD-r²SCAN, HISS and r²SCAN the charge correction of Ir_Si(-4) is large or fits poorly, so the level is less sure.", "A level that involves a strongly relaxed state can depend on the cell. "]}, "run_times": ["HSE06 relaxation and search for lower electronic states in our DFT code, 3 runs (144 atoms): 19 to 44 s each on one H200.", "HSE06 in our DFT code: both charges' relaxations, the points of both curves, and the searches for lower electronic states (144 atoms): 173 s on one H200.", "HSE06 relaxation of the perfect supercell, and band edges in the primitive cell, in our DFT code (144 atoms): 15 s on one H200.", "HSE06 electron–phonon couplings with the band edges in our DFT code (144 atoms): 142 s on one H200.", "DD-r²SCAN in our DFT code: both charges' relaxations, the points of both curves, and the searches for lower electronic states (144 atoms): 356 s on one H200.", "DD-r²SCAN relaxation of the perfect supercell, and band edges in the primitive cell, in our DFT code (144 atoms): 16 s on one H200.", "HISS in our DFT code: both charges' relaxations, the points of both curves, and the searches for lower electronic states (144 atoms): 236 s on one H200.", "HISS relaxation of the perfect supercell, and band edges in the primitive cell, in our DFT code (144 atoms): 24 s on one H200.", "r²SCAN in our DFT code: both charges' relaxations, the points of both curves, and the searches for lower electronic states (144 atoms): 525 s on 32 vCPUs (AMD EPYC).", "r²SCAN relaxation of the perfect supercell, and band edges in the primitive cell, in our DFT code (144 atoms): 10 s on 32 vCPUs (AMD EPYC)."]}